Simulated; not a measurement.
{"formula": "TiAuAl", "space_group": "P6_3/mmc", "property": "Bader charges", "method": {"name": "r²SCAN, with Bader's analysis of the density", "program": "our DFT code", "known_error": "In our tests on over 100 crystals, our DFT code's and VASP's mean charges of an element differed by 0.01 e in the median, and by about 0.3 e at most, in perchlorates, where our DFT code's match a calculation with all the electrons."}, "notes": ["A Bader charge is not an oxidation state: in a salt it's usually smaller, and in an alloy it also counts how the atoms share the space.", "Our own script averages the atoms' charges, and gives any maximum of the density on a bond between two like atoms of a non-metal or metalloid to those atoms.", "Electrons between the atoms, as in an electride, count as an atom's unless the density has a maximum there.", "The values leave out spin–orbit coupling.", "The remaining notes are on the crystal's structure and ground state.", "r²SCAN can give a metal moments that are too large, or that the real one lacks, and can choose the wrong order."], "caution": "The crystal's structure or ground state is in some doubt; see the notes after the results.", "structure": {"cell": {"a": 4.406, "c": 5.844}, "sites": [["Ti", "2a", 0, 0, 0], ["Au", "2c", "1/3", "2/3", 0.25], ["Al", "2d", "1/3", "2/3", 0.75]], "relaxed_in": "r²SCAN", "starting_structure": "a calculated one from the Materials Project"}, "values": {"mean_charges_e": {"Ti": 1.29, "Au": -2.82, "Al": 1.53}, "mean_basin_volumes_Å3": {"Ti": 11.2, "Au": 29.5, "Al": 8.4}}, "ground_state": {"method": "r²SCAN", "program": "our DFT code", "energy_above_hull_meV_per_atom": 0, "magnetic_order": "antiferromagnetic"}, "notes_on_the_results": {"notes": ["The remaining notes are on the crystal's structure and ground state.", "A non-collinear magnetic order, of which none was calculated, is likely to be lower.", "In its magnetic order, a distortion strains the crystal by up to 0.2%, which is averaged out in the structure that is given."]}, "run_times": {"this_property": ["Our DFT code, r²SCAN single point with Bader charges (12 atoms, 648 k-points, spin-polarised): 36 s on 16 vCPUs (Intel Xeon)."]}}